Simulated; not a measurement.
{"formula": "Au7In2Bi", "space_group": "Cmmm", "property": "band gap", "method": {"name": "HSE06, without phonons or spin–orbit coupling, but for the values that name the coupling", "program": "dft", "known_error": "In our tests HSE06 closed several narrow gaps, of up to 0.3 eV, and an optical one of 0.75 eV. A zero can also be false where the real crystal has a lower symmetry."}, "structure": {"cell": {"a": 6.857, "b": 16.434, "c": 3.959}, "sites": [["Au", "2a", 0, 0, 0], ["Au", "4j", 0, 0.1247, 0.5], ["Au", "8p", 0.2034, 0.3855, 0], ["In", "4i", 0, 0.2415, 0], ["Bi", "2c", 0.5, 0, 0.5]], "relaxed_in": "r²SCAN", "starting_structure": "a calculated one from the Alexandria database"}, "values": {"band_gap_eV": 0.0, "band_gap_with_spin_orbit_eV": 0.0}, "ground_state": {"method": "r²SCAN", "program": "dft", "energy_above_hull_meV_per_atom": 77, "band_gap_eV": 0.0, "band_gap_with_spin_orbit_eV": 0.0, "magnetic_order": "none"}, "notes_on_the_results": {"notes": ["When HSE06 is made self-consistent with spin–orbit coupling, there is still no gap."]}, "run_times": {"this_property": ["HSE06 single point with band energies (10 atoms, 64 k-points, bands at 12 k-points): 29 s on 16 vCPUs (AMD EPYC).", "r²SCAN+SOC single point with band energies (10 atoms, 120 k-points, with a search for the band edges over many further k-points): 35 s on 16 vCPUs (AMD EPYC).", "HSE06+SOC single point with band energies (10 atoms, 64 k-points, bands at 3 k-points): 1.9 min on 32 vCPUs (AMD EPYC).", "Together these used 77 vCPU-minutes."]}}